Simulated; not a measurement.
{"formula": "RbTlMn2Br6", "space_group": "C2/c", "property": "relaxed structure and formation energy", "method": {"name": "r²SCAN+U+rVV10 (U = 1.7 eV on Mn)", "program": "our DFT code", "known_error": "On oxides and halides with a U in our tests, it missed measured formation enthalpies by 0.03 eV per atom and volumes by 2% on average. Its competing phases and elements may have used any of our builds. Put on one zero, their energies agreed within 0.13 meV per atom in nine of ten, but about one magnetic run in fifty ended in another state."}, "notes": ["A learned potential took the relaxation's first steps, and DFT finished it. No distortion of lower symmetry was looked for, except any that an order of spins or orbitals brings, so the crystal may be unstable against one.", "The values with spin–orbit coupling rest on a further run, with no atom moved and the spins started along c. All the others leave it out. In our tests on six compounds, our DFT code and VASP differed by 0.01 eV per atom on average in the coupling's effect on the formation energy.", "The hull is built from a list of measured and predicted phases of these elements, in the same method. Most of those were relaxed by a learned potential and then loosely by DFT, which in a few left the potential's cell as it was.", "The energies of the metals with a U, and of O₂, F₂ and Cl₂, each have a shift that is fitted to measured formation enthalpies.", "A label such as Br1 counts that element's sites, in the structure's order.", "The formation energy is relative to bcc Rb, hcp Tl, Mn's fitted energy and solid Br₂.", "Our list of phases has no other structure of this formula, so none was compared.", "In our tests on five chlorides and bromides, the gap in r²SCAN with a U was up to 1.5 eV too narrow.", "With spin–orbit coupling a gap in r²SCAN+U+rVV10 is usually too narrow, so it needn't be nearer the real one than the gap without.", "r²SCAN+U+rVV10 can choose the wrong magnetic order, or give one to a crystal that really has none."], "caution": "Some of these results are doubtful; see the notes after them.", "values": {"formation_energy_eV_per_atom": -1.285, "energy_above_hull_meV_per_atom": 87, "band_gap_eV": 3.65, "gap_is_direct": false, "least_direct_gap_eV": 3.67, "density_g_per_cm3": 4.28, "volume_Å3_per_atom": 34.07, "magnetic_order": "antiferromagnetic", "kind_of_order_is_decided_in_this_method": true, "net_moment_μB_per_formula_unit": 0.0, "formation_energy_with_spin_orbit_eV_per_atom": -1.265, "band_gap_with_spin_orbit_eV": 3.49, "dimensions_of_bonding": 3, "is_polar": false, "nearest_neighbours_Å": {"Mn–Br": 2.47, "Tl–Br": 3.19, "Rb–Br": 3.46}, "neighbours": {"Rb": "8 Br at 3.46 to 3.82 Å", "Tl": "6 Br (2 at 3.19, 2 at 3.22 and 2 at 3.27 Å)", "Mn": "4 Br (2 at 2.47 and 2 at 2.60 Å) [MnBr₄ tetrahedron, angles 102 to 120°]", "Br1": "1 Mn at 2.47 Å, 2 Tl at 3.22 and 3.27 Å and 1 Rb at 3.46 Å", "Br2": "2 Mn at 2.60 Å (116° apart) and 2 Rb at 3.59 and 3.82 Å", "Br3": "1 Mn at 2.47 Å, 1 Tl at 3.19 Å and 1 Rb at 3.50 Å"}, "lowest_mixture_of_other_formulas": [{"formula": "TlMnBr3", "space_group": "Pnma", "share_of_atoms": 0.5, "formation_energy_eV_per_atom": -1.159, "structure_is_by_analogy": true}, {"formula": "RbMnBr3", "space_group": "Pnma", "share_of_atoms": 0.5, "formation_energy_eV_per_atom": -1.585, "structure_is_by_analogy": true}], "energy_above_that_mixture_meV_per_atom": 87}, "structure": {"cell": {"a": 15.155, "b": 12.16, "c": 7.8, "beta": 108.52}, "sites": [["Rb", "4e", 0, 0.1913, 0.25], ["Tl", "4e", 0, 0.6391, 0.25], ["Mn", "8f", 0.2192, 0.0837, 0.7428], ["Br", "8f", 0.1094, 0.4249, 0.1632], ["Br", "8f", 0.1319, 0.0427, -0.0259], ["Br", "8f", 0.1743, 0.2739, 0.643]], "relaxed_in": "r²SCAN+U+rVV10 (U = 1.7 eV on Mn)", "before_relaxation": {"source": "a calculated one from the Alexandria database", "space_group": "C2/c", "cell": {"a": 15.005, "b": 13.754, "c": 7.834, "beta": 104.18}, "sites": [["Rb", "4e", 0, 0.1802, 0.25], ["Tl", "4e", 0, 0.598, 0.25], ["Mn", "8f", 0.2117, 0.0894, 0.7564], ["Br", "8f", 0.1193, 0.4032, 0.1683], ["Br", "8f", 0.1407, 0.0343, 0.0104], ["Br", "8f", 0.1445, 0.2472, 0.6498]]}}, "notes_on_the_results": {"notes": ["The crystal's relaxation moved far from the starting structure.", "Through its 6 Br, Tl shares edges with 2 Tl, and corners with 6 Mn. Through its 4 Br, Mn shares corners with 3 Tl and 2 Mn (Mn–Br–Mn 116°). That count leaves out Rb.", "Occupations of the d shells' natural orbitals, out of 1 for each spin, with U = 1.7 eV on Mn: Mn, majority 1.00 × 4, 0.99 and minority 0.09, 0.07, 0.06, 0.03 × 2.", "The band gap is indirect, from a point near k = (0.1, 0.44, 0.08) to a point near k = (0.45, 0.21, 0.05). At their nearest, the two edges' k-points lie 0.19 Å⁻¹ apart. The least direct gap lies at a point near k = (0.1, 0.51, 0.03). Here k is in the reciprocal axes of the conventional cell."]}, "run_times": {"relaxation_and_ground_state": ["The learned potential PET-OMat, first guess at the structure, which DFT may not use (20 atoms): 13 s on 4 vCPUs (Intel Xeon).", "Our DFT code, r²SCAN+U+rVV10 single point, 18 runs (spin-polarised): from 8 s (20 atoms, 12 k-points, light settings) to 23 s (40 atoms, 6 k-points, light settings) on 16 vCPUs, summing to 4.1 min.", "Our DFT code, r²SCAN+U+rVV10 relaxation, 4 runs (20 atoms, spin-polarised): from 12 s (18 k-points, 2 steps) to 77 s (12 k-points, 10 steps) on 16 vCPUs, summing to 2.9 min.", "Our DFT code, r²SCAN+U+rVV10 single point with band energies, 4 runs (20 atoms, spin-polarised): from 22 s (12 k-points, bands at 21 k-points) to 95 s (60 k-points, bands at 97 k-points) on 16 vCPUs (Intel Xeon), summing to 4.1 min.", "Our DFT code, r²SCAN+U+rVV10+SOC single point with band energies, 2 runs (20 atoms, 12 k-points): 48 s (bands at 21 k-points) and 81 s (with a search for the band edges over many further k-points) on 16 vCPUs (Intel Xeon).", "Together these used 3.5 vCPU-hours."]}}